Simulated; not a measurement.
{"formula": "Mg2SnO4", "space_group": "Fd-3m", "property": "infrared spectrum", "method": {"name": "r²SCAN, from the harmonic vibrations at Γ and the Born charges", "program": "dft", "known_error": "In our tests of r²SCAN on 200 measured infrared and Raman lines of 41 crystals, half of the frequencies were within 1.6% and nine in ten within 7%, soft ones worst, but no intensity was compared with a measurement."}, "notes": ["By symmetry, the optical modes are A1g + Eg + 3T2g, seen in Raman spectra alone; 4T1u, seen in infrared spectra alone; and 2A2u + 2Eu + T1g + 2T2u, seen in neither.", "Only a few kinds of bond are examined in naming a mode's motion, so it may also stretch others.", "The lines are at their harmonic, transverse frequencies. Stability away from Γ wasn't calculated. Intensities are areas, averaged over directions and for a mole of the formula as it's written. A relative one has the largest as 100, and is null where symmetry forbids the line. Only the main shares of the kinetic energy are given.", "The values leave out spin–orbit coupling.", "The remaining notes are on the crystal's structure and ground state.", "The gap in r²SCAN is typically 20 to 30% too narrow, by our tests."], "caution": "The crystal's structure or ground state is in some doubt; see the notes after the results.", "values": {"infrared_active_lines": 4, "strongest_line_cm-1": 390, "its_intensity_km_per_mol": 2542, "total_intensity_km_per_mol": 4280, "highest_polar_longitudinal_frequency_cm-1": 741, "lines": [{"frequency_cm-1": 151, "symmetry": "T2g", "relative_intensity": null, "raman_active": true, "kinetic_energy": "Sn 86%"}, {"frequency_cm-1": 190, "symmetry": "T1u", "relative_intensity": 9, "raman_active": false, "kinetic_energy": "O 37%, Sn 31%, Mg 31%"}, {"frequency_cm-1": 220, "symmetry": "T2u", "relative_intensity": null, "raman_active": false, "kinetic_energy": "Mg 76%, O 24%"}, {"frequency_cm-1": 300, "symmetry": "T1g", "relative_intensity": null, "raman_active": false, "kinetic_energy": "O 100%"}, {"frequency_cm-1": 304, "symmetry": "Eg", "relative_intensity": null, "raman_active": true, "kinetic_energy": "O 100%"}, {"frequency_cm-1": 331, "symmetry": "Eu", "relative_intensity": null, "raman_active": false, "kinetic_energy": "Mg 98%"}, {"frequency_cm-1": 390, "symmetry": "T1u", "relative_intensity": 100, "raman_active": false, "kinetic_energy": "Mg 60%, O 39%", "motion": "stretches Mg–O"}, {"frequency_cm-1": 393, "symmetry": "T2u", "relative_intensity": null, "raman_active": false, "kinetic_energy": "O 76%, Mg 24%", "motion": "stretches Mg–O"}, {"frequency_cm-1": 434, "symmetry": "T1u", "relative_intensity": 1, "raman_active": false, "kinetic_energy": "Mg 87%", "motion": "stretches Mg–O"}, {"frequency_cm-1": 466, "symmetry": "T2g", "relative_intensity": null, "raman_active": true, "kinetic_energy": "O 95%"}, {"frequency_cm-1": 475, "symmetry": "Eu", "relative_intensity": null, "raman_active": false, "kinetic_energy": "O 98%", "motion": "stretches Mg–O"}, {"frequency_cm-1": 502, "symmetry": "A2u", "relative_intensity": null, "raman_active": false, "kinetic_energy": "Mg 99%", "motion": "stretches Mg–O"}, {"frequency_cm-1": 627, "symmetry": "T1u", "relative_intensity": 59, "raman_active": false, "kinetic_energy": "O 90%", "motion": "stretches Sn–O"}, {"frequency_cm-1": 630, "symmetry": "T2g", "relative_intensity": null, "raman_active": true, "kinetic_energy": "O 91%", "motion": "stretches Sn–O"}, {"frequency_cm-1": 715, "symmetry": "A2u", "relative_intensity": null, "raman_active": false, "kinetic_energy": "O 99%", "motion": "stretches Sn–O and Mg–O"}, {"frequency_cm-1": 726, "symmetry": "A1g", "relative_intensity": null, "raman_active": true, "kinetic_energy": "O 100%", "motion": "stretches Sn–O and Mg–O"}]}, "structure": {"origin_choice": 2, "cell": {"a": 8.572}, "sites": [["Mg", "16c", 0, 0, 0], ["Sn", "8b", 0.375, 0.375, 0.375], ["O", "32e", 0.2424, 0.2424, 0.2424]], "relaxed_in": "r²SCAN", "starting_structure": "a calculated one from the Alexandria database"}, "ground_state": {"method": "r²SCAN", "program": "dft", "energy_above_hull_meV_per_atom": 37, "magnetic_order": "none"}, "notes_on_the_results": {"notes": ["The Born charges, as means over directions and each element's atoms, are 2.19 for Mg, 3.35 for Sn and −1.93 for O. A line's dipole needn't follow from the mean Born charges, since their principal values run from −2.43 to −1.68 for O. A flat surface's strongest phonon polariton, at which the permittivity is −1, lies at 711 cm⁻¹, and most of its motion is that of lines of higher frequency than the one at 390 cm⁻¹.", "The remaining notes are on the crystal's structure and ground state.", "The crystal lies 37 meV per atom above another structure of this formula, one from Alexandria in space group P4_122."]}, "run_times": {"this_property": ["r²SCAN DFPT Γ-point phonons, permittivity and Born charges with their ground state (14 atoms, 5×5×5 k-mesh, further k-points of its own for the field's response): 21 s on 16 vCPUs (AMD EPYC)."]}}